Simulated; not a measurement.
{"molecule": "ZnCl2(PMe3)", "what": "The cross section and rate for the ionisation of dichloro(trimethylphosphine)zinc by electrons, with its polarisability, in the gas", "formula": "C3H9Cl2PZn", "ligands": {"PMe3": "trimethylphosphine"}, "about": "Each species is calculated as one molecule in vacuum, in its lowest form found. Molecules are chosen to fill series, and some have never been made.", "series": ["The ions of MCl2(PMe3), in the gas", "The ions of Zn(PMe3)X2, in the gas", "The ions of ZnCl2L (L neutral), in the gas"], "method": {"structure": "The lowest form found of the neutral, a singlet, from starts that the learned potential OrbMol-v2 proposed. It was relaxed in ωB97X-D3(BJ), in PySCF.", "cross_section": "The binary-encounter-Bethe (BEB) model of Kim and Rudd (Phys. Rev. A 50, 3954), a formula with no fitted constant, on the binding and kinetic energies of Hartree–Fock orbitals from PySCF 2.15.1. Those are in def2-TZVP. The level with the largest share (95%) of the orbital that ωB97X-D3(BJ)'s ion lacks is moved to ωB97M-V's vertical ionisation energy, as is any that lies above that, and the others keep Hartree–Fock's energies, which are often too deep. The rates depend strongly on those levels, so they're rougher than the peak. It's the total over all the ions that a collision gives, but leaves out excitation followed by autoionisation. Orbitals of like energies are listed together. Atoms beyond Ne have that basis uncontracted, and SBKJC core potentials, after Huo and Kim (Chem. Phys. Lett. 319, 576). Ionisation from those cores is left out.", "on_G₀W₀'s_levels": "The same sum, on ωB97X-D3(BJ)'s orbitals in that basis, with their binding energies from PySCF's G₀W₀ (density-fitted, by analytic continuation), and with no level moved. Each estimates a band of the photoelectron spectrum, without spin–orbit coupling, though beyond about 20 eV a real band often breaks up into satellites. Levels that DFT puts deeper than 40 eV only keep DFT's energies, and are marked so. A level's make-up is Löwdin's, in the free atoms' orbitals.", "dipole_and_polarisability": "ωB97M-V without its VV10 term, in PySCF, with all electrons in x2c-TZVPPall and diffuse functions. The polarisability is the electronic part alone, from the dipole in small static fields."}, "checks_against_measurements": ["On 13 measured peak cross sections of main-group molecules (etchants, CO2 and halides of Si, Ga, Ge and Sn), BEB on Hartree–Fock's levels is off by a mean of 1.54 Å² (20.6%), and it misses the limits that were set beforehand (20% in values, 50% in their differences, and 85% of those with the right sign). Its mean signed error is -9.8%, and its largest is 3.71 Å². Its differences between related molecules are 38% off, and 10 of the 11 that are clearly not zero have the right sign. On those 13, BEB on G₀W₀'s levels is off by 22.7%, and misses the limits too. On 7 more (alcohols, oxides of nitrogen and C2H2), which are too few to judge, the two are off by 12.5% and 20.6%, or 16.1% and 19.5% with a rough value for SiMe4.", "The rates, and the cross sections away from the peak, aren't checked.", "On 240 measured photoelectron bands up to 20 eV, of 50 small closed-shell molecules with no metal (matched in order), G₀W₀ is off by a mean of 0.24 eV (1.6%) and at most 1.0 eV, which passes the limit of 3% that was set beforehand. On 58 measured first bands of closed shells, many with heavy atoms, G₀W₀ is off by a mean of 0.15 eV (1.3%) and at most 0.5 eV, which passes the limit of 3% that was set beforehand. Radicals' aren't checked.", "On 16 measured polarisabilities (of hydrides, halides, three metallocenes and OsO4), ωB97M-V is off by a mean of 0.31 Å³ (3.6%), which passes the limit of 6% that was set beforehand, as do its trends. It had no case like this one, so this counts as unchecked."], "vertical_ionisation_energy_eV": {"ωB97M-V": 9.46, "PBE0-D3(BJ)": 9.1, "r²SCAN-D4": 8.84, "B2GP-PLYP-D3(BJ)": 9.35}, "Hartree–Fock_orbitals_[binding_eV,kinetic_eV,electrons]": [[10.3, 35.6, 2, "moved to the ionisation energy"], [11.1, 27.5, 4], [11.4, 22.0, 2], [11.9, 22.1, 2], [12.1, 25.9, 2], [13.7, 25.3, 2], [14.0, 29.2, 4], [15.8, 27.7, 2], [16.3, 26.5, 4], [17.1, 24.4, 4], [17.6, 23.4, 2], [20.8, 58.6, 2], [21.9, 294.3, 8], [22.3, 257.4, 2], [26.8, 33.7, 4], [27.7, 18.3, 2], [27.9, 21.7, 2], [29.3, 24.5, 2], [106.5, 151.1, 6], [158.8, 79.1, 2], [306.6, 435.9, 6]], "BEB_cross_section_Å²": {"10 eV": 0.075, "12 eV": 0.65, "15 eV": 2.88, "20 eV": 7.31, "30 eV": 13.8, "50 eV": 19.3, "70 eV": 20.4, "100 eV": 19.8, "200 eV": 15.8, "500 eV": 9.42, "1000 eV": 5.79}, "its_peak": {"eV": 74, "Å²": 20.4}, "BEB_rate_coefficient_for_Maxwellian_electrons_m³_per_s": {"kT = 2 eV": {"value": 4.5e-16, "with_the_methods'_highest_and_lowest_ionisation_energies": [4.5e-16, 5.3e-16]}, "kT = 3 eV": {"value": 3.8e-15, "with_the_methods'_highest_and_lowest_ionisation_energies": [3.8e-15, 4.2e-15]}, "kT = 5 eV": {"value": 2.6e-14, "with_the_methods'_highest_and_lowest_ionisation_energies": [2.6e-14, 2.7e-14]}, "kT = 10 eV": {"value": 1.4e-13, "with_the_methods'_highest_and_lowest_ionisation_energies": [1.4e-13, 1.4e-13]}}, "on_G₀W₀'s_levels": {"G₀W₀_levels_[binding_eV,kinetic_eV,electrons,make-up]": [[9.7, 45.4, 2, "56% Cl 3p, 25% P 3p"], [10.4, 32.6, 4, "98% Cl 3p"], [10.8, 22.7, 2, "97% Cl 3p"], [11.2, 23.6, 2, "73% Cl 3p"], [11.4, 28.3, 2, "93% Cl 3p"], [12.9, 31.9, 2, "41% Cl 3p"], [13.2, 30.4, 4, "58% C 2p"], [14.9, 28.3, 2, "59% C 2p, 38% H 1s"], [15.3, 28.3, 4, "60% C 2p, 35% H 1s"], [16.0, 28.7, 4, "58% C 2p, 29% H 1s"], [16.4, 47.9, 2, "50% C 2p, 26% H 1s"], [17.0, 282.0, 10, "93% Zn 3d"], [19.1, 32.5, 2, "35% C 2p, 26% P 3s"], [23.3, 17.3, 4, "92% Cl 3s"], [23.7, 34.5, 4, "52% C 2s, 35% H 1s"], [25.5, 24.0, 2, "40% C 2s, 26% P 3s"], [90.7, 150.4, 6, "100% Zn 3p", "DFT's"], [138.0, 78.7, 2, "99% Zn 3s", "DFT's"], [280.6, 435.5, 6, "99% C 1s", "DFT's"]], "BEB_cross_section_Å²": {"10 eV": 0.0325, "12 eV": 0.975, "15 eV": 3.48, "20 eV": 8.46, "30 eV": 15.7, "50 eV": 21.4, "70 eV": 22.6, "100 eV": 21.9, "200 eV": 17.5, "500 eV": 10.5, "1000 eV": 6.45}, "its_peak": {"eV": 72, "Å²": 22.6}, "BEB_rate_coefficient_for_Maxwellian_electrons_m³_per_s": {"kT = 2 eV": 5.5e-16, "kT = 3 eV": 4.6e-15, "kT = 5 eV": 3e-14, "kT = 10 eV": 1.6e-13}, "agreement": "Its first level, at 9.70 eV, is 3% above ωB97M-V's vertical ionisation energy. Its peak is 11% above that on Hartree–Fock's levels, and its rate at kT = 3 eV is 20% above theirs."}, "in_ωB97M-V": {"dipole_moment_D": 8.22, "mean_polarisability_Å³": 17.5}, "atoms_in_ωB97X-D3(BJ)_Å": "Zn 0.000 0.000 0.000; Cl -1.029 -1.847 0.423; Cl -0.423 2.115 -0.266; C 3.125 -1.792 -0.187; P 2.361 -0.152 -0.282; C 3.225 0.864 0.946; C 2.872 0.538 -1.879; H 2.686 -2.440 -0.960; H 2.898 -2.238 0.793; H 4.215 -1.739 -0.325; H 2.816 1.884 0.904; H 3.044 0.459 1.952; H 4.308 0.890 0.753; H 2.452 1.550 -1.971; H 3.969 0.580 -1.964; H 2.468 -0.079 -2.694", "run_times": ["ωB97X-D3(BJ) relaxations of a neutral species, with its vibrations, and its single points in four functionals and with spin–orbit coupling, and its ions at that structure, its Hartree–Fock orbitals and its dipole in small fields, in PySCF (16 atoms): 828 s on 8 vCPUs (AMD EPYC).", "ωB97X-D3(BJ) single points of a neutral and its cation, with the neutral's Hartree–Fock orbitals and G0W0 levels, in PySCF (16 atoms): 299 s on 8 vCPUs (AMD EPYC)."]}